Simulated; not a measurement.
{"material": "perovskite BaZrO₃, as a (111) film at −2% biaxial strain", "wanted": "its permittivity, soft modes and gap, as a capacitor's dielectric", "series": ["perovskite BaMO₃, as a (111) film at −2% biaxial strain: M changes", "perovskite BaZrO₃, as a (hkl) film at −2% biaxial strain: the film's plane changes", "perovskite AZrO₃, as a (111) film at −2% biaxial strain: A changes", "perovskite BaZrO₃, as a (111) film under biaxial strain: the strain changes"], "method": "Plane-wave PAW DFT in VASP 6.6.1 (a patched build, r10 and r13), at 0 K and without spin, in a neutral periodic cell, Ba₄Zr₄O₁₂. It has a cutoff of 600 eV, mostly the GW potentials, a correction for Pulay stress, and 16 k-points, moved a quarter of a step off Γ. The learned potential PET-MAD searched for distortions from 33 shaken starts, and PBEsol relaxed its lowest 2 minima and went on from the lowest. Each functional relaxed the atoms and the lattice itself, and went on downhill wherever a vibration at Γ was unstable, alone or with a strain, whose stiffness was taken from the learned potential. So only distortions with this cell's period were tried. The film is a bulk cell with no surfaces, which can stretch and shear out of its plane. Its strain is counted from the stress-free cell's lattice in the same functional, made cubic at its own volume, and is positive in tension. Force constants are by central differences: along all 57 directions in PBEsol, and along the soft and polar ones (12 in r²SCAN+rVV10 and 12 in the LDA) in the others, with PBEsol's between the rest. Optical permittivities and Born charges are by perturbation theory, which VASP doesn't have for meta-GGAs. So each permittivity that is labelled r²SCAN+rVV10 has that functional's structure and forces, but PBEsol's optical part and Born charges on that structure. For fields of 1 MV/cm, the atoms are relaxed at fixed strain under the field's forces on their zero-field Born charges, with the symmetry that the field leaves. Gaps are on a finer mesh through Γ. A hybrid's is for the r²SCAN+rVV10 structure, as PBEsol's gap there plus the hybrid's change from it on a coarse mesh. The dielectric-dependent hybrid is PBE0 with its share of exact exchange set to 1 over PBEsol's mean optical permittivity there. In the LDA the force constants and the relaxations in a field have a real-space grid twice as fine as the structure's, since the force on Zr is sensitive to it.", "definitions": "Permittivities are relative and at fixed strain, for one domain with classical ions at 0 K, and have no part from moving walls, hopping defects or carriers. a, b and c are the conventional axes of the ideal perovskite structure, as this cell deforms them. Where it shears them, values along a, b and c are along the three perpendicular directions that lie nearest to them. A mean is a third of the trace. A numerical range is for every force constant being 0.1 eV/Å² stiffer or softer, and a permittivity is given as over a value where a direction that carries a dipole is too flat to resolve. The permittivity between two fields is the change in electric displacement over the change in field, each applied to the relaxed cell. An axis's soft mode is the lowest transverse vibration that gives at least a tenth of the ions' permittivity along it, or else the one that gives most. Where several give about a tenth, a slight change in the forces can change which that is. Even with no strain, a film's plane can split equal vibrations, and so their share. A negative frequency is an imaginary one. A polar distortion is one that allows a polarisation which the ions on their ideal sites wouldn't, and may be only a dopant's off-centring. Shifts are from the nearest ideal sites, less the anions' mean shift. Their polarisation has no part from the electrons, and includes that of the atoms that move around a dopant or vacancy, which isn't ferroelectricity. Space groups hold within 0.012 Å, and coordinations are Hoppe's effective ones. A cell's framework is the bonds of the cations on Zr's sites, up to 1.3 times each one's mean length. The cell counts as its phase while it keeps most of the ideal framework's bonds, gains few others, and keeps roughly its shape, so it may be tilted, distorted, or rebuilt around a dopant.", "known_errors": ["Against measurements, where the first method is judged by marks that were set beforehand. In these checks alone, a cell with any polar distortion counts as having a 1/ε of 0, since none of the measured crystals is ferroelectric.", "1/ε of zirconates, hafnates, scandates and like perovskites at room temperature, in r²SCAN+rVV10, PBEsol and the LDA: 22 values are off by a mean 10%, 13% and 11%, or with signs −2.5%, −8% and −2.3% (mark 20%). That passes.", "1/ε between undoped oxides or their axes, in r²SCAN+rVV10, PBEsol and the LDA: 20 changes are off by 23%, 24% and 26% of their mean size (mark 50%); the sign is right in 20, 20 and 20 of 20 (mark 80%). That passes. Scored again afterwards, with each polar cell's own permittivity: 20 changes are off by 24%, 26% and 26% of their mean size; the sign is right in 20, 19 and 20 of 20.", "Anatase's soft mode under strain, with no measurement on strained rutile, in r²SCAN+rVV10, PBEsol and the LDA: 3 changes are off by 113%, 121% and 62% of their mean size (mark 50%); the sign is right in 3, 3 and 3 of 3 (mark 100%). That misses.", "The permittivity in a field has no check against measurements for such oxides.", "Undoped oxides' soft modes at room temperature, in r²SCAN+rVV10, PBEsol and the LDA: 11 values are off by a mean 17%, 27% and 15%, or with signs −14%, −27% and −9% (mark 15%). That misses.", "Lattice constants from rutile to RuO₂, IrO₂ and SnO₂, in r²SCAN+rVV10, PBEsol and the LDA: 6 changes are off by 10%, 17% and 16% of their mean size (mark 20%); the sign is right in 6, 6 and 6 of 6 (mark 100%). That passes.", "Undoped oxides' lattice constants at room temperature, in r²SCAN+rVV10, PBEsol and the LDA: 12 values are off by a mean 0.2%, 0.3% and 1.2%, or with signs −0.2%, −0.3% and −1.2% (mark 0.5%). That passes.", "Undoped oxides' optical permittivity, which for the first method is PBEsol's on its structure, in r²SCAN+rVV10, PBEsol and the LDA: 7 values are off by a mean 15%, 16% and 15%, or with signs 15%, 16% and 15% (mark 10%). That misses.", "Undoped oxides' gaps, mostly optical ones, in HSE06, the dielectric-dependent hybrid, r²SCAN+rVV10, PBEsol and the LDA: 18 values are off by a mean 8%, 6%, 29%, 42% and 40%, or with signs −2.6%, 3.0%, −29%, −42% and −40% (mark 10%); 11 changes are off by 38%, 20%, 38%, 48% and 43% of their mean size (mark 50%); the sign is right in 10, 11, 10, 9 and 10 of 11 (mark 80%). That passes.", "A ferroelectric cell's permittivity is that of one frozen domain. So a dopant or strain that makes it more polar can lower it here, and yet raise it at room temperature, by bringing the Curie point nearer. No such permittivity has a check against measurements.", "A finer k-mesh moved a soft mode's force constant by up to 0.1 eV/Å² in rutile, anatase and SrTiO₃, which is about 3% of a permittivity of 100, and 30% of one of 1,000. Equivalent axes can differ by as much. Four cases were repeated whole on finer meshes, which moved their gaps by under 1%.", "In the first 63 repeats in Quantum ESPRESSO, with other potentials, PBEsol's 1/ε differed by a median 3%. Soft crystals differed more: KTaO₃'s permittivity was about 330 here and 2,500 there, and BaO's 109 and 75.", "The learned potential slightly favours polar forms. Of the first 135 cells that were searched again from another seed, two ended lower, by 1 and 4 meV per formula unit. "], "doubts": ["Some of these results are doubtful; see the notes after them."], "static_permittivity_normal_to_the_film": {"r²SCAN+rVV10": 44.8, "PBEsol": 48.1, "LDA": 43.0}, "static_permittivity_along_a_b_c": {"r²SCAN+rVV10": [39.7, 40.1, 40.7], "PBEsol": [43.8, 45.2, 45.8], "LDA": [40.6, 41.5, 42.0]}, "mean_static_permittivity": {"r²SCAN+rVV10": 40.1, "PBEsol": 44.9, "LDA": 41.4}, "principal_static_permittivities": {"r²SCAN+rVV10": [36.8, 38.7, 45.0], "PBEsol": [40.3, 44.9, 49.6], "LDA": [37.2, 42.5, 44.4]}, "optical_permittivity_along_a_b_c": {"PBEsol on the r²SCAN+rVV10 structure": [4.96, 4.96, 4.94], "PBEsol": [4.98, 4.97, 4.94], "LDA": [4.98, 4.96, 4.92]}, "normal to the film": {"static_permittivity's_numerical_range": {"r²SCAN+rVV10": [43.5, 46.2], "PBEsol": [46.7, 49.8], "LDA": [41.9, 44.3]}, "permittivity_between_fields_of_±1_MV_per_cm": {"r²SCAN+rVV10": 44.6, "PBEsol": 48.0, "LDA": 42.8}, "polarisation_gained_in_each_field_uC_per_cm2": {"r²SCAN+rVV10": [3.86, 3.86], "PBEsol": [4.16, 4.16], "LDA": [3.71, 3.71]}, "energy_stored_in_each_field_J_per_cm3": {"r²SCAN+rVV10": [1.91, 1.91], "PBEsol": [2.07, 2.07], "LDA": [1.86, 1.86]}}, "soft_mode_along_a_b_c_per_cm": {"r²SCAN+rVV10": [134, 116, 116], "PBEsol": [124, 112, 112], "LDA": [131, 120, 120]}, "its_share_of_the_ions'_permittivity": {"r²SCAN+rVV10": [0.27, 0.15, 0.25], "PBEsol": [0.31, 0.16, 0.32], "LDA": [0.3, 0.14, 0.32]}, "the_cell's_lowest_and_highest_optical_vibration_per_cm": {"PBEsol": [34, 810]}, "gap_eV": {"r²SCAN+rVV10": 3.74, "PBEsol": 3.24, "LDA": 3.26, "HSE06": 4.74, "dielectric-dependent hybrid": 5.06}, "dielectric-dependent_hybrid's_share_of_exact_exchange": 0.202, "space_group": {"r²SCAN+rVV10": "P-1", "PBEsol": "P-1", "LDA": "P-1"}, "a_b_c_A": {"r²SCAN+rVV10": [4.163, 4.161, 4.154], "PBEsol": [4.152, 4.147, 4.135], "LDA": [4.123, 4.118, 4.102]}, "angles_deg": {"r²SCAN+rVV10": [88.7, 88.7, 88.6], "PBEsol": [88.7, 88.6, 88.5], "LDA": [88.7, 88.6, 88.4]}, "volume_per_formula_unit_A3": {"r²SCAN+rVV10": 71.91, "PBEsol": 71.15, "LDA": 69.59}, "mean_polar_shift_of_Zr_along_a_b_c_A": {"r²SCAN+rVV10": [0.0, 0.0, 0.0], "PBEsol": [0.0, 0.0, 0.0], "LDA": [0.0, 0.0, 0.0]}, "mean_angle_at_the_anions_that_join_octahedra_deg": {"r²SCAN+rVV10": 172.4, "PBEsol": 169.4, "LDA": 168.3}, "as_a_film": {"normal_along_a_b_c": [0.58, 0.58, 0.58], "mean_stress_in_the_plane_GPa": {"r²SCAN+rVV10": -6.4, "PBEsol": -6.0, "LDA": -6.2}, "energy_over_the_stress-free_cell_meV_per_formula_unit": {"r²SCAN+rVV10": 58.0, "PBEsol": 52.7, "LDA": 53.5}}, "what_explains_them_in_r²SCAN+rVV10": {"by_element": {"Ba": {"mean_bond_A": 2.92, "shortest_bond_A": 2.805, "coordination": 11.5, "largest_shift_A": 0.01, "mean_PBEsol_born_charge_along_a_b_c_e": [2.76, 2.75, 2.73]}, "Zr": {"mean_bond_A": 2.085, "shortest_bond_A": 2.082, "coordination": 6.0, "largest_shift_A": 0.0, "mean_PBEsol_born_charge_along_a_b_c_e": [6.11, 6.11, 6.1]}, "O": {"largest_shift_A": 0.17, "mean_PBEsol_born_charge_along_a_b_c_e": [-2.96, -2.96, -2.94]}}, "framework's_bonds": {"ideal": 24, "lost": 0, "new": 0}, "valence_edge": {"over_the_mean_potential_at_the_oxygen_cores_eV": 121.64, "elements'_shares": {"O": 0.99}}, "conduction_edge": {"over_the_mean_potential_at_the_oxygen_cores_eV": 125.38, "elements'_shares": {"Zr": 0.87, "Ba": 0.08, "O": 0.05}}}, "changes": {"from": "perovskite BaZrO₃, as a (111) film at 0% biaxial strain", "1000 over the static permittivity normal to the film": {"r²SCAN+rVV10": 1.6, "PBEsol": 2.2, "LDA": 2.3, "methods_agree_on_the_sign": "yes"}, "1000 over the mean static permittivity": {"r²SCAN+rVV10": 4.4, "PBEsol": 4.4, "LDA": 3.8, "methods_agree_on_the_sign": "yes"}, "the permittivity between fields of ±1 MV/cm normal to the film": {"r²SCAN+rVV10": -4.0, "PBEsol": -6.7, "LDA": -4.9, "methods_agree_on_the_sign": "yes"}, "the gap, in eV": {"r²SCAN+rVV10": 0.0, "PBEsol": -0.01, "LDA": -0.02, "HSE06": -0.01, "dielectric-dependent hybrid": -0.01, "methods_agree_on_the_sign": "too close to tell"}}, "r²SCAN+rVV10_structure": {"cell_A": [[4.216, 4.211, 0.087], [4.11, -4.11, 0.0], [-0.106, -0.101, -8.307]], "fractional_positions": {"Ba": "0.0004 0.9999 0.5009; 0.9996 0.0001 0.9991; 0.4996 0.5001 0.4991; 0.5004 0.4999 0.0009", "Zr": "0.0000 0.5000 0.7500; 0.0000 0.5000 0.2500; 0.5000 0.0000 0.7500; 0.5000 0.0000 0.2500", "O": "0.0289 0.4979 0.5004; 0.9711 0.5021 0.9996; 0.2479 0.2474 0.7655; 0.4711 0.0021 0.4996; 0.2521 0.2526 0.2345; 0.5289 0.9979 0.0004; 0.2519 0.7484 0.7633; 0.2481 0.7516 0.2367; 0.7481 0.2516 0.7367; 0.7521 0.7526 0.7345; 0.7519 0.2484 0.2633; 0.7479 0.7474 0.2655"}}, "notes_on_the_results": {"doubts": ["In r²SCAN+rVV10 a vibration is so flat that the space group, and the directions of any tilts or polarisation, aren't settled."]}, "run_times": ["a search with the learned potential PET-MAD, 2 runs (20 atoms): 54 to 70 s each on 16 vCPUs (AMD EPYC, Intel Xeon).", "PBEsol relaxation in VASP, 7 runs (20 atoms): 161 to 1,376 s each on 16 vCPUs (AMD EPYC, Intel Xeon).", "PBEsol forces on displaced atoms in VASP, 4 runs (20 atoms): 614 to 1,087 s each on 16 vCPUs (AMD EPYC, Intel Xeon).", "r²SCAN+rVV10 relaxation in VASP, 3 runs (20 atoms): 866 to 1,271 s each on 16 vCPUs (AMD EPYC, Intel Xeon).", "PBEsol permittivity and Born charges by perturbation theory in VASP, 3 runs (20 atoms): 743 to 875 s each on 16 vCPUs (AMD EPYC, Intel Xeon).", "r²SCAN+rVV10 forces on displaced atoms in VASP, 5 runs (20 atoms): 700 to 1,099 s each on 16 vCPUs (AMD EPYC, Intel Xeon).", "r²SCAN+rVV10 relaxation under constant forces in VASP (20 atoms): 839 s on 16 vCPUs (Intel Xeon).", "r²SCAN+rVV10 levels on a fine mesh in VASP (20 atoms): 349 s on 16 vCPUs (AMD EPYC).", "PBEsol relaxation under constant forces in VASP (20 atoms): 139 s on 16 vCPUs (Intel Xeon).", "PBEsol levels on a fine mesh in VASP, 3 runs (20 atoms): 147 to 275 s each on 16 vCPUs (AMD EPYC, Intel Xeon).", "LDA relaxation in VASP, 2 runs (20 atoms): 221 to 296 s each on 16 vCPUs (AMD EPYC).", "LDA forces on displaced atoms in VASP, 3 runs (20 atoms): 508 to 929 s each on 16 vCPUs (AMD EPYC).", "LDA permittivity and Born charges by perturbation theory in VASP (20 atoms): 843 s on 16 vCPUs (AMD EPYC).", "LDA relaxation under constant forces in VASP (20 atoms): 467 s on 16 vCPUs (Intel Xeon).", "LDA levels on a fine mesh in VASP (20 atoms): 194 s on 16 vCPUs (AMD EPYC).", "HSE06 single point in VASP, 2 runs (20 atoms): 317 to 483 s each on 32 vCPUs (AMD EPYC).", "dielectric-dependent hybrid single point in VASP (20 atoms): 381 s on 32 vCPUs (AMD EPYC)."]}